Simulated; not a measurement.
{"formula": "Ti5O", "space_group": "C2/c", "property": "electric field gradients and quadrupole couplings", "method": {"name": "r²SCAN", "program": "dft", "known_error": "In our tests on 74 crystals, 83 quadrupole couplings of various elements lay typically 10% from the measured ones, and within 25% four times in five, though small ones can be far off."}, "notes": ["The gradients are for atoms at rest. Vzz is the tensor's principal value of largest size. A coupling is the size of eQVzz/h, for the isotope's tabulated quadrupole moment Q (Stone, IAEA, INDC(NDS)-0833, 2021). A site's number counts its element's sites in the structure's order."], "caution": "Some of these results are doubtful; see the notes after them.", "values": {"sites": {"Ti1": {"Vzz_1e21_V_per_m2": -2.07, "asymmetry": 0.32, "Vzz_axis": "at 31° to its shortest bond (to O)", "isotope": "49Ti", "quadrupole_coupling_size_MHz": 12.4, "highest_NQR_line_MHz": 2.62}, "Ti2": {"Vzz_1e21_V_per_m2": -2.4, "asymmetry": 0.28, "Vzz_axis": "at 21° to its shortest bond (to O)", "isotope": "49Ti", "quadrupole_coupling_size_MHz": 14.3, "highest_NQR_line_MHz": 3.05}, "Ti3": {"Vzz_1e21_V_per_m2": -2.36, "asymmetry": 0.68, "Vzz_axis": "at 22° to its shortest bond (to O)", "isotope": "49Ti", "quadrupole_coupling_size_MHz": 14.1, "highest_NQR_line_MHz": 2.87}, "O": {"Vzz_1e21_V_per_m2": -0.33, "asymmetry": 0.94, "isotope": "17O", "quadrupole_coupling_size_MHz": 0.205, "highest_NQR_line_MHz": 0.055}}}, "structure": {"cell": {"a": 9.902, "b": 5.101, "c": 7.578, "beta": 111.22}, "sites": [["Ti", "4e", 0, 0.1592, 0.25], ["Ti", "8f", 0.1042, 0.3304, 0.9489], ["Ti", "8f", 0.2006, 0.1658, 0.6468], ["O", "4a", 0, 0, 0]], "relaxed_in": "r²SCAN", "starting_structure": "a calculated one from the Alexandria database"}, "ground_state": {"method": "r²SCAN", "program": "dft", "energy_above_hull_meV_per_atom": 11, "magnetic_order": "none"}, "notes_on_the_results": {"notes": ["At O, a coarser mesh of k-points may change the gradient by up to a quarter, or by 0.04 × 10²¹ V/m² where it is small.", "Where the asymmetry is near 1, Vzz's sign and axis say little."]}, "run_times": {"this_property": ["r²SCAN single point with electric field gradients, 2 runs (12 atoms): 10 s (480 k-points) and 18 s (1,183 k-points) on 16 vCPUs (AMD EPYC)."]}}